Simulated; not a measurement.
{"formula": "C4H8ErNO8", "space_group": "P2_1", "property": "relaxed structure and formation energy", "method": {"name": "r²SCAN+rVV10", "program": "our DFT code", "known_error": "On molecular and organic crystals with hydrogen in our tests, none with a Hubbard U, it put 14 formation energies 0.1 eV per atom below their measured enthalpies, and made volumes 5% too small, on average. Its competing phases and elements may have used one too. Put on one zero, their energies agreed within 0.13 meV per atom in nine of ten, but about one magnetic run in fifty ended in another state."}, "notes": ["The hull is built from a list of measured and predicted phases of these elements, in the same method. Most of those were relaxed by a learned potential and then loosely by DFT, which in a few left the potential's cell as it was.", "The formation energy leaves out zero-point energy, which matters with so much hydrogen, and in our tests those of compounds rich in N–H bonds lay 0.06 to 0.19 eV per atom below their measured enthalpies.", "An organic compound can lie far above the hull and still keep, since its bonds change only over high barriers.", "The groups are judged by their atoms' distances, and leave out bonds to metals.", "A label such as H1 counts that element's sites, in the structure's order.", "Our list of phases has no other structure of this formula, so none was compared.", "Er is calculated as trivalent, with its 4f electrons held in the core, so their moment and levels are left out. Its PAW file is pslibrary's, regenerated with an added f projector that was set by agreement with VASP.", "Holding 4f in the core leaves false steps in formation energy from one lanthanide to the next. In our tests against measurement, and relative to La₂O₃, the sesquioxides in plain r²SCAN are bound too weakly by 0.4 eV for each Pr, 0.25 for Nd and 0.1 for Sm, and too strongly by up to 0.1 for Tb to Er and 0.2 for Tm. Gd's and Lu's, with 4f in the valence, are 0.15 and 0.2 too weak on that scale. The steps are smaller in alloys. The energy above the hull mostly cancels these steps. A frozen 4f shell overstates the lanthanides' contraction. In our r²SCAN tests against measured cells, insulators' volumes were typically 2% too large with Pr or Nd and 1 to 2% too small with Dy to Tm, against 0.5% too large with Y, La or Lu.", "The gap in r²SCAN+rVV10 is usually too narrow, but the 4f levels that are left out, above all Pr's and Tb's, can really lie inside a wide gap, and make the real one narrower still."], "structure": {"cell": {"a": 6.482, "b": 7.34, "c": 8.619, "beta": 92.83}, "sites": [["N", "2a", 0.0646, -0.0026, 0.1662], ["H", "2a", 0.0535, 0.8571, 0.1561], ["H", "2a", 0.078, 0.5541, 0.8524], ["H", "2a", 0.1051, 0.7851, 0.4298], ["H", "2a", 0.1085, 0.031, 0.2802], ["H", "2a", 0.1679, 0.0534, 0.0915], ["H", "2a", 0.2039, 0.3993, 0.2523], ["H", "2a", 0.4437, 0.6056, 0.6317], ["H", "2a", 0.515, 0.9106, 0.0761], ["Er", "2a", 0.3057, 0.0514, 0.7125], ["C", "2a", 0.0377, 0.7331, 0.5352], ["C", "2a", 0.1918, 0.5458, 0.2269], ["C", "2a", 0.4275, 0.4624, 0.5952], ["C", "2a", 0.463, 0.3017, 0.0091], ["O", "2a", 0.0145, 0.6088, 0.188], ["O", "2a", 0.1036, 0.115, 0.4797], ["O", "2a", 0.1081, 0.7926, 0.6632], ["O", "2a", 0.3162, 0.3617, 0.6748], ["O", "2a", 0.3504, 0.6419, 0.2379], ["O", "2a", 0.341, 0.1742, 0.9682], ["O", "2a", 0.4427, 0.8129, 0.8608], ["O", "2a", 0.4799, 0.911, 0.5219]], "relaxed_in": "r²SCAN+rVV10", "before_relaxation": {"source": "a measured one from the Crystallography Open Database", "space_group": "P2_1", "cell": {"a": 6.545, "b": 7.478, "c": 8.758, "beta": 93.9}, "sites": [["N", "2a", 0.0608, 0, 0.1657], ["H", "2a", 0.033, 0.8911, 0.149], ["H", "2a", 0.05, 0.5611, 0.841], ["H", "2a", 0.0761, 0.7903, 0.4469], ["H", "2a", 0.117, 0.0121, 0.256], ["H", "2a", 0.141, 0.0391, 0.102], ["H", "2a", 0.1911, 0.4264, 0.248], ["H", "2a", 0.4467, 0.5785, 0.6285], ["H", "2a", 0.4956, 0.8722, 0.0574], ["Er", "2a", 0.3142, 0.0504, 0.7107], ["C", "2a", 0.0309, 0.7394, 0.5354], ["C", "2a", 0.1798, 0.5481, 0.2273], ["C", "2a", 0.4328, 0.4597, 0.598], ["C", "2a", 0.4697, 0.2888, 0.0152], ["O", "2a", 0.0042, 0.6106, 0.1899], ["O", "2a", 0.105, 0.12, 0.4797], ["O", "2a", 0.109, 0.794, 0.6606], ["O", "2a", 0.329, 0.3588, 0.678], ["O", "2a", 0.3375, 0.6396, 0.2378], ["O", "2a", 0.3513, 0.1656, 0.9688], ["O", "2a", 0.4547, 0.8116, 0.8531], ["O", "2a", 0.4825, 0.914, 0.5174]]}}, "values": {"formation_energy_eV_per_atom": -1.242, "energy_above_hull_meV_per_atom": 111, "band_gap_eV": 4.91, "gap_is_direct": true, "least_direct_gap_eV": 4.91, "density_g_per_cm3": 2.96, "volume_Å3_per_atom": 9.31, "magnetic_order_without_4f_moments": "none", "covalent_groups_of_non_metals_per_formula_unit": {"NH4": 1, "CHO2": 4}, "dimensions_of_bonding": 3, "is_polar": true, "nearest_neighbours_Å": {"N–H": 1.02, "H–C": 1.1, "C–O": 1.25, "Er–O": 2.28}, "neighbours": {"N": "4 H (1 at 1.02 and 3 at 1.04 Å)", "H1, H4 and H5": "1 N at 1.04 Å, facing 1 O at 1.81 to 1.86 Å (N–H···O 162 to 174°)", "H2": "1 N at 1.02 Å, facing 1 O at 3.03 Å (N–H···O 164°, beyond van der Waals contact)", "H3, H6, H7 and H8": "1 C at 1.10 Å", "Er": "8 O at 2.28 to 2.39 Å", "C1, C2, C3 and C4": "1 H at 1.10 Å and 2 O at 1.25 to 1.27 Å (O–C–O 123 to 125°)", "O1, O2, O3, O4, O5, O6, O7 and O8": "1 C at 1.25 to 1.27 Å and 1 Er at 2.28 to 2.39 Å"}, "lowest_mixture_of_other_formulas": [{"formula": "NH4HCO3", "space_group": "Pccn", "share_of_atoms": 0.455, "formation_energy_eV_per_atom": -0.965, "structure_is_from": "the Materials Project"}, {"formula": "Er(CO3)(OH)", "space_group": "P2_12_12_1", "share_of_atoms": 0.318, "formation_energy_eV_per_atom": -2.414, "structure_is_by_analogy": true}, {"formula": "H2O", "space_group": "R-3", "share_of_atoms": 0.136, "formation_energy_eV_per_atom": -1.067, "structure_is_from": "the Materials Project"}, {"formula": "C", "share_of_atoms": 0.091}], "energy_above_that_mixture_meV_per_atom": 111}, "measured": ["Measured at 290 K: a = 6.545 Å, b = 7.478 Å, c = 8.758 Å and β = 93.90° (Liu et al., CrystEngComm, 2011; COD 7206392). The relaxed volume is 4.2% smaller. In the measured cell, the relaxed fractional coordinates put every atom but H within 0.12 Å of its measured place, and every H within 0.35 Å. A measured place of H is often rough, above all where it was found with X-rays, which hardly see H and put it too near the atom that it is bonded to.", "Measured: volume 9.72 Å³/atom (290 K, diffraction)."], "notes_on_the_results": {"notes": ["DFT reaches this structure both by itself and after a learned potential has taken the relaxation's first steps. No distortion of lower symmetry was looked for, except any that an order of spins or orbitals brings, so the crystal may be unstable against one.", "The formation energy is relative to N₂ molecules, H₂ molecules, hcp Er (taken without spin, though weak 5d moments would lower it by about 20 meV per atom), graphite and O₂ molecules.", "The relaxed crystal is itself among the listed phases, and the Materials Project or the COD lists a sample in its space group.", "No moments survive from a start with parallel spins.", "The band gap is direct, at the zone-boundary point k = (0.5, 0, 0). Here k is in the reciprocal axes of the conventional cell."]}, "run_times": {"relaxation_and_ground_state": ["The learned potential PET-OMat, first guess at the structure, which DFT may not use (44 atoms): 21 s on 4 vCPUs (AMD EPYC).", "Our DFT code, r²SCAN+rVV10 single point, 2 runs (44 atoms, 24 k-points, spin-polarised): 15 to 16 s each on 16 vCPUs (AMD EPYC).", "Our DFT code, r²SCAN+rVV10 relaxation, 3 runs (44 atoms): from 24 s (96 k-points, 2 steps) to 30 s (24 k-points, 10 steps) on 16 vCPUs (AMD EPYC), summing to 83 s.", "Our DFT code, r²SCAN+rVV10 single point with band energies, 3 runs (44 atoms, 24 k-points): from 13 s (bands at 22 k-points) to 23 s (bands at 78 k-points) on 16 vCPUs (AMD EPYC), summing to 52 s.", "Together these used 46 vCPU-minutes."]}}